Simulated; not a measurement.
{"formula": "NaV2O5", "space_group": "Pmmn", "property": "the electronic permittivity and Born charges in a chosen functional, on the same structure", "method": {"name": "the electrons' response, starting from the crystal as relaxed in r²SCAN+U (U = 1 eV on V)", "program": "our DFT code", "settings": {"functional": "hse06"}, "as_run": ["Our DFT code calculated the response to a field by perturbation theory in HSE06, on the structure from r²SCAN+U, in its magnetic order and averaged over that order's domains."], "in_general": "Perturbation theory in the chosen functional, with no U, gives the electrons' response to a uniform field, with local fields and exchange and correlation. The structure and magnetic order stay the ground state's, so a difference between functionals is the electrons' alone. Against about 20 crystals' measurements, the mean permittivity in PBEsol was typically 10% high, in r²SCAN 4% high and in HSE06 2% off, more at narrow gaps. Our DFT code, or in a repeat VASP, gives the permittivity and the Born charges, and our own scripts impose the crystal's symmetry and the charges' sum rule, and take square roots for the indices."}, "caution": "Some of these results are doubtful; see the notes after them.", "values": {"electronic_permittivity_in_HSE06": null, "refractive_index_in_HSE06": null, "birefringence_in_HSE06": null}, "structure": {"origin_choice": 2, "cell": {"a": 3.592, "b": 11.261, "c": 4.811}, "sites": [["Na", "2a", 0.25, 0.25, 0.1385], ["V", "4e", 0.25, 0.5988, 0.3914], ["O", "2b", 0.25, 0.75, 0.519], ["O", "4e", 0.25, 0.0722, 0.4864], ["O", "4e", 0.25, 0.6161, 0.0593]], "relaxed_in": "r²SCAN+U (U = 1 eV on V)", "starting_structure": "a measured one from the Crystallography Open Database"}, "notes_on_the_results": {"notes": ["Our DFT code calculated the response to a field by perturbation theory in HSE06, on the structure from r²SCAN+U, in its magnetic order and averaged over that order's domains.", "This tool's values are printed only as calculated, and are too unsure to count as results. The response to a field didn't converge with the k-points of our usual mesh, and a run on a finer one gave no result.", "Electronic permittivity ε∞, with the ions held: 4.07 along a, 50.79 along b and 3.29 along c, with a mean of 19.38. Well below the gap and above the vibrations, the mean gives a refractive index of 4.403, and the birefringence is 5.312.", "Born charges in e, as means over directions: Na −0.35 (principal values −3.54, +1.09 and +1.40), V −3.34 (principal values −19.24, +4.33 and +4.88), O1 +19.92 (principal values −1.03, −0.87 and +61.67), O2 −6.37 (principal values −17.21, −3.73 and +1.83), O3 −0.08 (principal values −6.75, −0.71 and +7.23)."]}, "run_times": {"this_calculation": ["Our DFT code, HSE06 single point (32 atoms, 18 k-points, spin-polarised): 6.5 min on 16 vCPUs (AMD EPYC).", "Our DFT code, HSE06 DFPT permittivity and Born charges with their ground state (32 atoms, 18 k-points, spin-polarised): 96 min on 32 vCPUs (Intel Xeon).", "Our DFT code, PBEsol+U single point (32 atoms, 24 k-points, spin-polarised): 41 s on 4 vCPUs (AMD EPYC).", "Our DFT code, PBEsol+U single point (32 atoms, 108 k-points, spin-polarised): 25 s on 16 vCPUs (AMD EPYC).", "Our DFT code, PBEsol+U single point with band energies, 2 runs (32 atoms, 108 k-points, spin-polarised): 81 s (bands at 48 k-points) and 2.2 min (bands at 125 k-points) on 16 vCPUs (Intel Xeon).", "Our DFT code, HSE06 DFPT permittivity and Born charges with their ground state, unfinished (32 atoms, 84 k-points, spin-polarised): 17 h on 32 vCPUs (AMD EPYC).", "Together these used 610 vCPU-hours."]}}